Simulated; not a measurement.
{"guest": "B", "face": "hexagonal MoSi₂(10-11)", "about": "B in place of Si, from the face inwards. That bears on whether it gathers at the face of a growing film of MoSi2, or is buried in it. The face was cut from the crystal with a = 4.61, c = 6.60 Å, with Si outermost.", "method": "Plane-wave PAW DFT in VASP 6.6.1, with its usual datasets at 450 eV. rev-vdW-DF2 made the structures, from the proposals of the learned potential PET-MAD. RPBE, BEEF-vdW and r²SCAN+rVV10 are single points on those, with all lengths scaled to each one's own lattice. The face is an ideal one, in a small cell with no other defect, and energies are electronic unless they say otherwise. The slab is Mo18Si40, 10.2 Å thick with its lowest 18 atoms held, in a cell of 0.71 nm² by 23.8 Å. Its k-mesh is 3×3 for structures and 4×4 shifted for energies, which are extrapolated from a Gaussian smearing of 0.2 eV, and have a dipole correction. The slab's runs have no spin, and each state was tested for a magnet from one start in rev-vdW-DF2. Against rev-vdW-DF2's, lengths are +0.5% in RPBE, +0.0% in BEEF-vdW, -0.5% in r²SCAN+rVV10. The guest is counted from BH3 less 3/2 H2, in the gas, and the atom that it replaces from solid Si, which needn't be in equilibrium with this compound.", "search": "One Si atom was replaced in each of 4 of its planes. At each site, PET-MAD relaxed 32 starts up to 1.5 Å off the site, and DFT the lowest one or two that stayed within 2.4 Å of it and left the other atoms on theirs. Any structure in which whole planes of the film had slid was set aside, even if lower, since these values are for the unfaulted film. The guest may be lower between the atoms, on top of the face, or where a neighbour has filled the site, none of which is sought here, and nor is any barrier.", "known_errors": ["Our check against measurements, mostly quoted ones, had only lone atoms in pure metals, with no halogen and only two on a lattice site. It added the interstitials' zero-point energies. For the deepest H's energy against the enthalpy of solution in the bulk, in 14 cases (H), rev-vdW-DF2 was off by a mean 0.11 eV (24% of their mean size), and by 21% in the changes between them, which met our mark. The first figure is 42% in RPBE, 52% in BEEF-vdW and 23% in r²SCAN+rVV10. For the face's state against the deepest, beside the enthalpy of segregation, in 15 cases (C, S, Si and H), rev-vdW-DF2 was off by a mean 0.29 eV (23% of their mean size), and by 56% in the changes between them, which missed our mark. The first figure is 25% in RPBE, 25% in BEEF-vdW and 30% in r²SCAN+rVV10. Those on a lattice site were off by 0.70 eV (50%) and 0.75 eV (79%), against measurements that we had marked beforehand as weak.", "In random samples, the differences between a case's states and tops moved by a mean 0.01 eV (1% of their mean size) and at most 0.10 eV, in 174 cases, with two more k-points each way in rev-vdW-DF2. Lone atoms' formation energies then moved by a mean 0.01 eV (1% of their mean size) and at most 0.14 eV, in 171 cases. The Bader charges' grid wasn't tested.", "Our DFT code, a second code with its own datasets, differed on the energies between states and tops by a mean 0.02 eV (1% of their mean size) and at most 0.14 eV, in 122 cases, and in r²SCAN+rVV10 by a mean 0.02 eV (1% of their mean size) and at most 0.15 eV, in 122 cases. It didn't repeat the formation energies.", "On lattice sites, a larger slab moved those differences in rev-vdW-DF2 by a mean 0.11 eV (13% of their mean size) and at most 0.53 eV, in 18 cases, and the formation energies by a mean 0.09 eV (5% of their mean size) and at most 0.59 eV, in 20 cases.", "Between the atoms, a larger slab moved those differences in rev-vdW-DF2 by a mean 0.08 eV (4% of their mean size) and at most 0.37 eV, in 9 cases, and the formation energies by a mean 0.05 eV (4% of their mean size) and at most 0.20 eV, in 9 cases.", "With three times the starts, on the same potential, 1 of 119 states and 1 of 15 tops were new or over 0.05 eV lower."], "sites": [{"site_under_the_outermost_atoms_Å": 0.0, "the_guest_lies": "beside or over the vacancy, rather than in it", "formation_energy_eV": {"rev-vdW-DF2": 0.13, "RPBE": 0.25, "BEEF-vdW": 0.21, "r²SCAN+rVV10": 0.09, "range": "0.16 eV, 94% of their mean size", "signs": "agree"}, "energy_over_that_at_4.5_Å_eV": {"rev-vdW-DF2": -0.22, "RPBE": -0.37, "BEEF-vdW": -0.35, "r²SCAN+rVV10": -0.41, "range": "0.19 eV, 56% of their mean size", "signs": "agree"}, "in_rev-vdW-DF2": {"move_off_the_site_Å": 1.21, "height_over_the_clean_face's_outermost_atoms_Å": -0.23, "nearest_neighbours_Å": {"Si": [1.99, 2.08], "Mo": [2.1, 2.38]}, "bader_charge_e": -0.99, "largest_move_of_a_film_atom_Å": 0.25, "it_and_its_neighbours_Å": "B 0.00 0.00 -0.23; Si -1.90 0.55 0.01; Si -0.81 -1.79 -0.90; Mo 1.64 -0.88 -1.20; Mo -0.71 0.84 -2.34"}}, {"site_under_the_outermost_atoms_Å": 0.6, "the_guest_lies": "in the site", "formation_energy_eV": {"rev-vdW-DF2": 0.26, "RPBE": 0.44, "BEEF-vdW": 0.38, "r²SCAN+rVV10": 0.28, "range": "0.18 eV, 53% of their mean size", "signs": "agree"}, "energy_over_that_at_4.5_Å_eV": {"rev-vdW-DF2": -0.09, "RPBE": -0.18, "BEEF-vdW": -0.18, "r²SCAN+rVV10": -0.22, "range": "0.13 eV, 78% of their mean size", "signs": "agree"}, "in_rev-vdW-DF2": {"move_off_the_site_Å": 0.65, "height_over_the_clean_face's_outermost_atoms_Å": -1.19, "nearest_neighbours_Å": {"Si": [2.11, 2.19, 2.47], "Mo": [2.27, 2.29]}, "bader_charge_e": -0.79, "largest_move_of_a_film_atom_Å": 0.14, "it_and_its_neighbours_Å": "B 0.00 0.00 -1.19; Si -1.69 0.92 -2.07; Si 1.45 0.70 -2.68; Mo -1.70 -1.51 -1.23; Mo 1.41 -1.74 -1.64; Si -0.35 -1.05 -3.40"}}, {"site_under_the_outermost_atoms_Å": 2.7, "the_guest_lies": "in the site", "formation_energy_eV": {"rev-vdW-DF2": 0.36, "RPBE": 0.63, "BEEF-vdW": 0.56, "r²SCAN+rVV10": 0.5, "range": "0.27 eV, 53% of their mean size", "signs": "agree"}, "energy_over_that_at_4.5_Å_eV": {"rev-vdW-DF2": 0.01, "RPBE": 0.01, "BEEF-vdW": 0.0, "r²SCAN+rVV10": 0.0, "range": "0.01 eV, of values near zero", "signs": "too near zero to tell"}, "in_rev-vdW-DF2": {"move_off_the_site_Å": 0.03, "height_over_the_clean_face's_outermost_atoms_Å": -2.71, "nearest_neighbours_Å": {"Si": [2.36, 2.37, 2.48, 2.62, 2.77], "Mo": [2.46, 2.51, 2.57, 2.67, 2.83]}, "bader_charge_e": -0.56, "largest_move_of_a_film_atom_Å": 0.23, "it_and_its_neighbours_Å": "B 0.00 0.00 -2.71; Si 1.11 1.40 -1.15; Si -1.26 -0.47 -0.76; Mo 2.39 -0.52 -2.40; Si -1.71 -1.67 -3.34; Mo -1.30 1.92 -1.73; Mo -1.71 0.61 -4.53; Si 0.06 2.29 -3.98; Mo 0.04 -2.47 -1.70; Si 1.34 -2.04 -4.01; Mo 1.38 0.36 -5.14"}}, {"site_under_the_outermost_atoms_Å": 4.5, "the_guest_lies": "in the site", "formation_energy_eV": {"rev-vdW-DF2": 0.35, "RPBE": 0.62, "BEEF-vdW": 0.56, "r²SCAN+rVV10": 0.5, "range": "0.27 eV, 53% of their mean size", "signs": "agree"}, "in_rev-vdW-DF2": {"move_off_the_site_Å": 0.04, "height_over_the_clean_face's_outermost_atoms_Å": -4.53, "nearest_neighbours_Å": {"Si": [2.42, 2.43, 2.47, 2.67, 2.73], "Mo": [2.54, 2.54, 2.55, 2.63, 2.69]}, "bader_charge_e": -0.54, "largest_move_of_a_film_atom_Å": 0.18, "it_and_its_neighbours_Å": "B 0.00 0.00 -4.53; Si 1.04 0.37 -2.38; Si -1.07 -1.43 -6.18; Si -0.03 -2.24 -3.50; Mo -1.38 -0.36 -2.43; Mo -2.41 0.52 -5.14; Mo 2.43 0.76 -4.58; Mo 1.36 -1.94 -5.68; Si -1.33 2.06 -3.46; Mo 0.03 2.44 -5.68; Si 1.34 0.49 -6.85"}}], "doubts": ["Some of these results are doubtful; see the notes after them."], "notes_on_the_results": {"doubts": ["The state at 0.0 Å isn't the lowest that was found. A structure with one of the film's atoms moved by over 1.5 Å lies 0.10 eV lower, in rev-vdW-DF2 on the structures' mesh, and such structures weren't sought for themselves."]}, "run_times": ["rev-vdW-DF2 single points on a crystal at several volumes in VASP, 2 runs (2 to 9 atoms): 395 to 502 s each on 16 vCPUs (AMD EPYC, Intel Xeon).", "RPBE single points on a crystal at several volumes in VASP, 2 runs (2 to 9 atoms): 23 to 166 s each on 16 vCPUs (AMD EPYC, Intel Xeon).", "BEEF-vdW single points on a crystal at several volumes in VASP, 2 runs (2 to 9 atoms): 395 to 733 s each on 16 vCPUs (AMD EPYC).", "r²SCAN+rVV10 single points on a crystal at several volumes in VASP, 2 runs (2 to 9 atoms): 367 to 584 s each on 16 vCPUs (AMD EPYC).", "a search with the learned potential PET-MAD, 5 runs (58 atoms): 48 to 111 s each on 16 vCPUs (AMD EPYC).", "rev-vdW-DF2 relaxation of a slab in VASP, with the learned potential PET-MAD choosing the steps, 10 runs (58 atoms): 481 to 1,209 s each on 16 vCPUs (AMD EPYC, Intel Xeon).", "rev-vdW-DF2 single point on a slab in VASP, with Bader's charges by critic2, 6 runs (58 atoms): 280 to 492 s each on 16 vCPUs (AMD EPYC, Intel Xeon).", "RPBE, BEEF-vdW and r²SCAN+rVV10 single points on a slab in VASP, 5 runs (58 atoms): 1,697 to 2,786 s each on 16 vCPUs (AMD EPYC, Intel Xeon).", "rev-vdW-DF2 test for spin in VASP, 5 runs (58 atoms): 715 to 1,254 s each on 16 vCPUs (AMD EPYC, Intel Xeon).", "rev-vdW-DF2 relaxation of a molecule, and its single points in four functionals, in VASP, 2 runs (2 to 4 atoms): 132 to 462 s each on 16 vCPUs (AMD EPYC)."]}